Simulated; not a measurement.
{"compound": "Sc(C7H9O2)3", "formula": "C21H27O6Sc", "g_per_mol": 420.4, "ligands_with_charges_guessed_from_their_bond_lengths": {"C7H9O2": "CC(=O)C1=C([O-])CCC1, bound by 2 O in the start"}, "crystal": "This packing is hypothetical. The start is the measured structure of Al(C7H9O2)3 (at 293 K, Perdih, 2012, doi:10.1107/S1600536812021848; COD 2234989), with its Al replaced by Sc. A real crystal of the compound, if there is one, may pack or join in another way, which would probably make it less volatile. As it's used here, it's in P2_1/c and is made of molecules, with 4 C21H27O6Sc in a primitive cell.", "method": "Plane-wave PAW DFT in VASP 6.6.1, at 520 eV, without spin–orbit coupling. rev-vdW-DF2 relaxed the crystal, with its cell and in its starting symmetry unless a mode at Γ proved clearly unstable, and the free molecule. r²SCAN-D4, r²SCAN+rVV10 and, in all but the dearest crystals, PBE0-D4 are single points on those structures. The compound is taken to stay this crystal and to evaporate whole: melting, other crystal forms, the loss of a ligand and decomposition weren't calculated, so a value doesn't show that it can be sublimed. Each molecule is in a cube that keeps it over 9 Å from its images, with a dipole correction. The crystal's k-mesh is 2×1×1 for its energies, in a primitive cell of 8.3×15.3×15.6 Å, and repeats over at least 10.5 Å for its relaxation. PBE0's exact exchange is cut off at 7 Å in both phases. No larger or smaller molecule was tried in the vapour. Its vibrations weren't calculated, so it has no vapour pressure, and the crystal's stability is untested.", "known_errors": ["In a check against measurements, rev-vdW-DF2 met our marks for enthalpies and temperatures, but missed our mark for changes between like compounds. They're mostly halides, carbonyls, cyclopentadienyls and β-diketonates, with no amide or alkoxide. Some vibrations, single points and gases' shapes were redone after its first scores.", "On 69 measured crystals the enthalpy's mean error was 13% in rev-vdW-DF2, 13% in r²SCAN-D4, 19% in r²SCAN+rVV10 and 11% in PBE0-D4, with biases of +8%, +3%, +17% and +3%. Part of that is the measurements', as two of one compound differ by 13% on average, in the 39 that have several. In rev-vdW-DF2 the change between 92 like pairs was off by 14 kJ/mol (81% of its mean size), with the right sign in 40 of the 53 changes of 10 kJ/mol or more.", "On 29, the kelvins at which a measured pressure is reached were off by 8%, 12%, 8% and 12%, in that order of methods, and the pressures by a mean 1.0, 1.6, 1.0 and 1.7 powers of ten. For the 16 metal-organics, hypothetical packings included, log10 of the calculated pressure over the measured one averaged +1.2, +1.9, +0.1 and +2.4, and 9 M(acac)3's entropies of sublimation were 12 to 20% too high, which r²SCAN+rVV10's high enthalpies offset.", "Hypothetical packings were off by 24% in 25 enthalpies and 15% in 6 temperatures, in rev-vdW-DF2. The worst temperature, ZrBr4's, was off by -44%.", "A second DFT program, our DFT code, repeated 44 early crystals' static energies on the same structures. It differed by a mean 1.5% in r²SCAN+rVV10, but was always lower in rev-vdW-DF2: by 4 to 7% for compounds with carbon, and by up to 18% for halides.", "In small crystals, 680 eV (six tested) or finer grids (five) moved the static energies by 0.6% at most. Another 3 Å on the least vacuum and the mesh's least repeat (eleven) moved them by up to 0.3%, or 2% in SbI3. A larger cell for the vibrations moved six crystals' entropies by up to 1.6%, and their lowest optical modes by up to 7%, but in 39 whose first cell had forces of over 0.04 eV/Å it moved the entropy by up to 6%, and in 17 of those a low mode by 10 to 58%. ", "For a random 30 early molecules of over 35 atoms, a longer search of the gas's shapes, from another seed, gained at most 0.6 kJ/mol (0.3% of the static energy). "], "spin": {"net_unpaired_electrons": "0", "about": "No other spin of the crystal's own molecule was calculated."}, "sublimation": [{"change": "Sc(C7H9O2)3, crystal → Sc(C7H9O2)3, gas", "static_energy_kJ_per_mol": {"rev-vdW-DF2": 188.9, "r²SCAN-D4": 174.5, "r²SCAN+rVV10": 196.1, "PBE0-D4": 168.2, "range": "27.9 kJ/mol, 15% of their mean size"}, "enthalpy_at_298_K_kJ_per_mol_guessed_as_2RT_less": {"rev-vdW-DF2": 183.9, "r²SCAN-D4": 169.5, "r²SCAN+rVV10": 191.1, "PBE0-D4": 163.2, "range": "27.9 kJ/mol, 16% of their mean size"}}], "parts_of_the_first_static_energy_kJ_per_mol": {"parting_the_rigid_molecules_in_rev-vdW-DF2": 193.5, "their_relaxing_in_the_gas_in_rev-vdW-DF2": -4.6, "the_D4_term_of_r²SCAN-D4": 104.3, "the_D4_term_of_PBE0-D4": 175.4}, "in_rev-vdW-DF2": {"mean_bonds_Å": {"relaxed_crystal": {"Sc–O": 2.105}, "gas": {"Sc–O": 2.107}}, "crystal": {"density_g_per_cm3": 1.414, "short_contacts_between_molecules_Å": {"O···H": 2.26, "C···H": 2.53, "H···H": 2.2}, "space_group": "P2_1/c", "hall_symbol": "-P 2ybc", "cell_Å_and_degrees": [8.275, 15.624, 15.306, 90.0, 93.862, 90.0], "fractional_sites": "Sc 0.1535 0.6717 0.3360; O 0.1193 0.5415 0.3658; O 0.1657 0.8057 0.3261; O 0.0642 0.6597 0.2046; O 0.2628 0.6739 0.4643; O 0.9181 0.6982 0.3712; O 0.3792 0.6548 0.2817; C 0.1642 0.4932 0.4317; C 0.0561 0.8647 0.3224; C 0.1326 0.6512 0.1319; C 0.2921 0.6120 0.5182; C 0.8357 0.7673 0.3595; C 0.4108 0.6434 0.2016; C 0.2519 0.5249 0.5066; C 0.8916 0.8475 0.3324; C 0.3001 0.6394 0.1279; C 0.1237 0.3994 0.4241; C 0.1108 0.9554 0.3108; C 0.0264 0.6551 0.0485; C 0.3754 0.6264 0.6080; C 0.6607 0.7733 0.3809; C 0.5823 0.6353 0.1734; C 0.3116 0.4738 0.5865; C 0.7569 0.9130 0.3332; C 0.3889 0.6256 0.0458; C 0.4288 0.5361 0.6377; C 0.6030 0.8571 0.3366; C 0.5570 0.5935 0.0825; H 0.0160 0.3899 0.3790; H 0.1057 0.3703 0.4882; H 0.2255 0.3655 0.3957; H 0.2414 0.9567 0.3024; H 0.0855 0.9941 0.3688; H 0.0437 0.9862 0.2545; H 0.0256 0.5927 0.0142; H 0.0742 0.7025 0.0036; H 0.9020 0.6719 0.0628; H 0.2868 0.6549 0.6509; H 0.4748 0.6732 0.6053; H 0.6578 0.7762 0.4532; H 0.5895 0.7169 0.3592; H 0.6624 0.6001 0.2212; H 0.6344 0.7005 0.1693; H 0.3741 0.4143 0.5698; H 0.2101 0.4545 0.6255; H 0.7517 0.9565 0.2763; H 0.7723 0.9546 0.3921; H 0.3282 0.5788 0.0006; H 0.3980 0.6858 0.0084; H 0.4297 0.5271 0.7089; H 0.5528 0.5239 0.6189; H 0.5048 0.8882 0.3698; H 0.5546 0.8424 0.2694; H 0.6544 0.6075 0.0391; H 0.5526 0.5233 0.0906"}, "gas": {"Sc(C7H9O2)3": {"search": "The learned potential OrbMol-v2 relaxed 16 shaken starts, with any groups turned, and no other isomer tried. DFT relaxed the shape that it has in the crystal's start, and the potential's lowest. They ended within 0.3 kJ/mol.", "ligand_atoms_at_bonding_distance": "Sc has 6 O", "dipole_D": 0.76, "structure_Å": "Sc 0.025 0.159 -0.099; O -1.822 -0.854 -0.184; O 1.731 1.384 -0.031; O 0.909 -1.324 -1.302; O -0.988 1.327 1.329; O -0.417 1.329 -1.795; O 0.721 -1.087 1.466; C -2.863 -0.841 0.570; C 2.212 2.285 -0.813; C 1.408 -2.484 -1.060; C -2.084 1.069 1.934; C 0.313 2.188 -2.394; C 1.203 -2.267 1.395; C -3.008 0.043 1.651; C 1.575 2.678 -2.000; C 1.531 -3.003 0.238; C -3.958 -1.826 0.253; C 3.515 2.925 -0.410; C 1.876 -3.293 -2.241; C -2.595 1.923 3.077; C -0.133 2.877 -3.668; C 1.554 -3.071 2.632; C -4.196 0.142 2.583; C 2.054 3.728 -2.978; C 2.119 -4.343 0.623; C -3.672 1.042 3.729; C 1.166 3.484 -4.223; C 1.689 -4.507 2.101; H -3.730 -2.350 -0.683; H -4.933 -1.319 0.169; H -4.053 -2.564 1.067; H 3.808 2.579 0.589; H 3.432 4.023 -0.415; H 4.307 2.663 -1.131; H 1.263 -4.204 -2.346; H 2.918 -3.626 -2.103; H 1.795 -2.698 -3.158; H -3.023 2.848 2.648; H -1.778 2.227 3.748; H -0.868 3.658 -3.395; H -0.643 2.178 -4.346; H 0.802 -2.939 3.425; H 2.513 -2.686 3.028; H -4.545 -0.835 2.956; H -5.063 0.616 2.081; H 3.126 3.649 -3.218; H 1.894 4.750 -2.581; H 1.761 -5.176 -0.003; H 3.224 -4.337 0.538; H -4.471 1.620 4.216; H -3.203 0.407 4.498; H 1.002 4.395 -4.815; H 1.659 2.745 -4.876; H 2.389 -5.122 2.683; H 0.703 -4.999 2.136"}}}, "run_times": ["r²SCAN single point on a molecule, to choose its spin, in VASP (55 atoms): 104 s on 16 vCPUs (AMD EPYC).", "rev-vdW-DF2 relaxation of a crystal and its cell in VASP (220 atoms): 3,569 s on 32 vCPUs (AMD EPYC).", "single points on a crystal, up to r²SCAN+rVV10, in VASP (220 atoms): 603 s on 32 vCPUs (AMD EPYC).", "single points on a crystal, up to PBE0, in VASP (220 atoms): 2,024 s on 32 vCPUs (AMD EPYC).", "rev-vdW-DF2 single point on a molecule in its crystal's shape, in VASP (55 atoms): 176 s on 16 vCPUs (AMD EPYC).", "a search of a molecule's shapes, with the learned potential OrbMol-v2 (55 atoms): 179 s on 8 vCPUs (AMD EPYC).", "rev-vdW-DF2 relaxation of a molecule in VASP, 2 runs (55 atoms): 1,169 to 4,066 s each on 16 vCPUs (AMD EPYC).", "single points on a molecule, up to r²SCAN+rVV10, in VASP (55 atoms): 1,025 s on 16 vCPUs (AMD EPYC).", "single points on a molecule, up to PBE0, in VASP (55 atoms): 1,111 s on 16 vCPUs (AMD EPYC)."]}